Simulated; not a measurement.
{"formula": "GaSe2", "space_group": "P-1", "property": "large polarons", "method": {"name": "r²SCAN+rVV10, by Fröhlich's model and Feynman's solution of it, from the band masses, the Born charges and the vibrations at Γ, with the response to a field in r²SCAN", "program": "dft", "known_error": "In our tests on six simple semiconductors and halides, the electrons' coupling lay within 20% of the value that follows from measurements in five (listed by Devreese, arXiv:cond-mat/0004497) and was half of it in CuCl (whose measured phonon we took from memory), and holes, edges of d or f bands and compounds of Pb, Bi or Po weren't tested."}, "notes": ["Spin–orbit coupling is left out. Where an edge is made of the levels of Se, other than s levels, it can change that carrier's mass severalfold, and the other values change with the mass.", "Masses are in electron masses, at the polar phonons' energy from each band edge, and α is the Fröhlich coupling. The model leaves out short-range forces, which can trap a carrier whatever its α.", "Here k is in the reciprocal vectors of the cell that is given."], "caution": "Some of these results are doubtful; see the notes after them.", "structure": {"cell": {"a": 3.828, "b": 6.306, "c": 7.015, "alpha": 109.19, "beta": 90.65, "gamma": 91.36}, "sites": [["Ga", "2i", 0.2298, 0.3238, 0.3395], ["Se", "2i", 0.1189, 0.1734, -0.0078], ["Se", "2i", 0.2711, 0.7396, 0.4638]], "relaxed_in": "r²SCAN+rVV10", "starting_structure": "a calculated one from the Alexandria database"}, "values": {"electron_frohlich_coupling": null, "electron_polaron_binding_meV": null, "electron_polaron_mass_m_e": null, "hole_frohlich_coupling": null, "hole_polaron_binding_meV": null, "hole_polaron_mass_m_e": null, "mean_longitudinal_polar_phonon_meV": null}, "ground_state": {"method": "r²SCAN+rVV10", "program": "dft", "energy_above_hull_meV_per_atom": 105, "magnetic_order": "none"}, "notes_on_the_results": {"notes": ["A polar vibration is so soft that the coupling depends on small errors in the forces. The lowest polar one lies at 32 cm⁻¹, and its kinetic energy is 82% Se and 18% Ga. Adding (2.5 meV)² to the square of each vibration's energy changes the coupling by more than our limit of 8%.", "ε∞ is 6.34 and ε₀ is 9.36, and 1/ε∞ − 1/ε₀, as a mean over directions, is 0.0475. The longitudinal polar modes that screen most lie between 4 and 37 meV. One mean stands for them only roughly. Of all this, only ε∞ counts as a value.", "Electrons, at a point near k = (0, 0.08, −0.01): the conductivity mass is 0.37, and α uses ⟨√m⟩² = 0.50. Summed over the polar modes, α is 0.89, and with a mean phonon of 19 meV the length √(ħ/2mω) is 20.3 Å. The polaron is bound by 16.8 meV, and its mass is 0.48. With the band's anisotropy, the coupling is taken to add to the polaron's mass as α = 1.44 would in a round band. By direction and band, the masses run from about 0.17 to 3.3 or more, so one mass stands for them only roughly. None of these numbers for the electrons counts as a value, since they rest on that soft vibration, and since in r²SCAN+rVV10 another valley at a point near k = (0.02, 0.49, −0.28), or a flat stretch of the band, lies within 0.05 eV of their edge, and the model leaves that out.", "Holes, at a point near k = (0.08, −0.53, 0.4): the conductivity mass is 1.6, and α uses ⟨√m⟩² = 2.0. Summed over the polar modes, α is 1.95, and with a mean phonon of 18 meV the length √(ħ/2mω) is 10.4 Å. The polaron is bound by 35.6 meV, and its mass is 2.7. With the band's anisotropy, the coupling is taken to add to the polaron's mass as α = 2.51 would in a round band. By direction and band, the masses run from about 0.81 to 8.0 or more, so one mass stands for them only roughly. None of these numbers for the holes counts as a value, since they rest on that soft vibration.", "With so narrow a calculated gap, ε∞ and a light band's mass can be far off, and the polarons' values with them.", "The remaining notes are on the crystal's structure and ground state.", "At its size, the gap in r²SCAN+rVV10 is typically 20 to 40% too narrow, by our tests, and can be under half the real one."]}, "run_times": {"this_property": ["r²SCAN+rVV10 finite-difference Γ-point phonons with their ground state (6 atoms, 140 k-points): 2.2 min on 16 vCPUs (Intel Xeon).", "r²SCAN DFPT permittivity and Born charges with their ground state (6 atoms, 140 k-points, further k-points of its own for the field's response): 39 s on 16 vCPUs (AMD EPYC).", "r²SCAN+rVV10 single point with band energies, 2 runs (6 atoms, 60 k-points): 8 s (bands at 393 k-points) and 11 s (bands at 392 k-points) on 16 vCPUs (AMD EPYC).", "r²SCAN+rVV10 single point with band energies, 4 runs (6 atoms, 60 k-points): from 7 s (bands at 1 k-point) to 9 s (bands at 15 k-points) on 4 vCPUs (Intel Xeon), summing to 32 s.", "Together these used 53 vCPU-minutes."]}}